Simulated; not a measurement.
{"formula": "Ti6PtSn", "space_group": "Pm-3", "property": "electric field gradients and quadrupole couplings", "method": {"name": "r²SCAN", "program": "dft", "known_error": "In our tests on 74 crystals, none a known magnet or with a U, 83 quadrupole couplings lay typically 10% from the measured ones, but small ones can be far off, and in four salts with nearly degenerate d orbitals Fe's Mössbauer splittings were mostly 1.6 to 3 times too large."}, "notes": ["The gradients are for atoms at rest. Vzz is the tensor's principal value of largest size. A coupling is the size of eQVzz/h, for the isotope's tabulated quadrupole moment Q (Stone, IAEA, INDC(NDS)-0833, 2021).", "Spin–orbit coupling is left out, which can move the gradients at and beside Pt and Sn. In our tests it moved some heavy elements' by next to nothing, and Bi's in Bi₂Se₃ by over half.", "The gradients are those of the magnetic state, whose order, uneven filling of the orbitals or slight distortion can give a site a gradient or an asymmetry that the structure's symmetry forbids. Where it makes a site's atoms differ, the largest is given. An NQR line leaves out the hyperfine field of that order, which would split it."], "caution": "The crystal's structure or ground state is in some doubt; see the notes after the results.", "structure": {"cell": {"a": 5.119}, "sites": [["Ti", "6f", 0.2396, 0, 0.5], ["Pt", "1a", 0, 0, 0], ["Sn", "1b", 0.5, 0.5, 0.5]], "relaxed_in": "r²SCAN", "starting_structure": "a calculated one from the Open Quantum Materials Database"}, "values": {"sites": {"Ti": {"Vzz_1e21_V_per_m2": -3.43, "asymmetry": 0.53, "Vzz_axis": "along ⟨100⟩", "isotope": "49Ti", "quadrupole_coupling_size_MHz": 20.5, "highest_NQR_line_MHz": 4.26}, "Pt": {"Vzz_1e21_V_per_m2": 0.0}, "Sn": {"Vzz_1e21_V_per_m2": 0.0}}}, "ground_state": {"method": "r²SCAN", "program": "dft", "energy_above_hull_meV_per_atom": 24, "magnetic_order": "ferromagnetic", "kind_of_order_is_decided_in_this_method": false}, "notes_on_the_results": {"notes": ["The remaining notes are on the crystal's structure and ground state.", "The magnetic order is undecided, since the lowest states are too close to rank with confidence. DFT often gives a metal weak moments that the real one lacks, so this one's may not be real."]}, "run_times": {"this_property": ["r²SCAN single point with electric field gradients, 2 runs (8 atoms, spin-polarised): 27 s (1,372 k-points) and 49 s (3,456 k-points) on 16 vCPUs (AMD EPYC)."]}}